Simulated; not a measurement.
{"material": "A free film of rutile (P4₂/mnm) SnO2 with (101) faces, 6 layers of cations thick, at its crystal's own lattice, with 1 × (O replaced by 2 Cl) on each face of the cell", "series": ["A free film of rutile (P4₂/mnm) SnO2 with (101) faces, 6 layers of cations thick, at its crystal's own lattice, with both faces ended alike. What changes is the ending."], "method": "Plane-wave PAW DFT in VASP 6.6.1, with static nuclei and a 600 eV cutoff, on a neutral periodic film of Sn12O22Cl4 with 14 Å of vacuum and a dipole correction. It was cut from the crystal's r²SCAN+rVV10 structure (indexed on a cell of 4.748, 4.748 and 3.201 Å at 90.0°, 90.0° and 90.0°), with a face of 4.748 × 5.726 Å at 90.0°. Energies are on a 2×3 k-mesh that is shifted off Γ. Levels are on a 4×4 one with Γ, which can miss a band's edge, and so are HSE06's energies, as differences from r²SCAN+rVV10's. One-shot HSE06 is HSE06's energy and levels on r²SCAN+rVV10's orbitals, without self-consistency. There is no vibrational energy, substrate or electrode. The learned potential PET-MAD, with an electrostatic term of ours, relaxed 572 arrangements of a face on 2 cuts of the crystal, with the inside held, and then 40 whole films. With its steps, r²SCAN+rVV10 relaxed 3 structures, and this is the lowest that keeps the phase. The others ended +1.01 and +1.02 eV from it. No larger cell was searched, and no other phase unless the film fell into it. Every atom was free, with no symmetry. The other functionals' values are single points on that structure and on its crystal's. By our own marks, a film keeps its phase if at most a twentieth of its middle layers' bonds break, as few are new, and as vectors they lie within 0.35 Å of the crystal's on average. A bond that moves by over 1.2 Å counts as broken.", "known_errors": ["We have no measured energy for this sort of ending.", "The crystals' ionisation energies in HSE06, one-shot or self-consistent, against 9 from photoemission on oxides and GaN: 7% off on average (our mark is 10%), and 3 are too large in size; the changes between them are 71% off (mark 50%), and 24 of 27 go the right way. This missed our marks.", "A search with twice the effort, from another seed, found a lower form, by over 0.02 J/m², in 3 of 34 films with an ending or moved ions that keep their phase. The largest gain was 0.09 J/m², or 8% of their mean surface energy.", "The records give the forms so found, but a film with no such start may have missed as much.", "In PBEsol, Quantum ESPRESSO's energies for each area differ from VASP's by 1.1% on average, in 82 of our bare films.", "On average over the 16 of our bare SnO2 films that had both, one-shot HSE06 differs from self-consistent HSE06 by 1.1% in the energy for each area, +0.05 eV (+0.6%) in the ionisation energy and +0.01 eV (+0.5%) in the gap."], "doubts": ["It was cut through a plane of cations, which left at least one face grooved or stepped, with its outer plane only partly filled. Its layers here are equal groups of cations in order of their heights as cut, and one may span two planes."], "thickness_at_the_crystal's_density_nm": 1.59, "r²SCAN+rVV10_phase": "Of the 42 bonds that its middle has as cut, it has broken 0, and it has made 0 new. As vectors they lie 0.03 Å from the crystal's. The coordination there is 6.0. So it keeps its phase.", "energies": {"about": "The film's energy over that of its crystal and the gases, for the area of its two faces, so it's their mean. The cell takes up 4 HCl and gives off 2 H2O, as free molecules at 0 K.", "surface_energy_J_per_m2": {"r²SCAN+rVV10": 0.641, "r²SCAN": 0.552, "PBEsol": 0.409, "LDA": 0.471, "one-shot HSE06": 0.451, "spread_as_percent_of_the_main_value": 36}, "the_compound's_usual_phase": "rutile (P4₂/mnm)", "the_film's_energy_over_that_phase's_crystal_and_the_gases_meV_per_cation": {"r²SCAN+rVV10": 181.3, "r²SCAN": 156.0, "PBEsol": 115.6, "LDA": 133.1, "one-shot HSE06": 127.7}, "coverage": "3.68 × (O replaced by 2 Cl) per nm²", "energy_of_the_change_from_the_bare_film_eV": {"for": "each (O replaced by 2 Cl)", "r²SCAN+rVV10": -2.19, "r²SCAN": -1.988, "PBEsol": -1.948, "LDA": -2.256, "one-shot HSE06": -2.017, "methods_agree_on_the_sign": "yes"}}, "r²SCAN+rVV10_stress": {"about": "The film's stress beyond its crystal's, as the mean of its two faces. It's positive where a face would shrink, and x is along the cell's first axis.", "surface_stress_N_per_m": {"xx": -2.29, "yy": -0.66, "xy": 0.0}}, "levels_eV": {"the_top's_vacuum_over_the_bottom's": {"r²SCAN+rVV10": 0.0, "r²SCAN": 0.0, "PBEsol": 0.0, "LDA": 0.0}, "about_the_edges": "Against the vacuum beside each face. The film's own edges are its last filled and first empty levels, wherever in the film they lie. The crystal's edges are those of the bulk, placed by the mean potential at the middle layers' cations, so they leave out surface states and confinement.", "the_film's_own_edges": {"r²SCAN+rVV10": {"top": {"ionisation_energy": 7.59, "electron_affinity": 5.85}, "bottom": {"ionisation_energy": 7.59, "electron_affinity": 5.85}, "gap": 1.74}, "one-shot HSE06": {"top": {"ionisation_energy": 8.39, "electron_affinity": 5.65}, "bottom": {"ionisation_energy": 8.39, "electron_affinity": 5.65}, "gap": 2.74}}, "the_crystal's_edges": {"r²SCAN+rVV10": {"top": {"ionisation_energy": 7.98, "electron_affinity": 6.2}, "bottom": {"ionisation_energy": 7.98, "electron_affinity": 6.2}, "gap": 1.78}, "one-shot HSE06": {"top": {"ionisation_energy": 8.85, "electron_affinity": 5.98}, "bottom": {"ionisation_energy": 8.85, "electron_affinity": 5.99}, "gap": 2.87}}, "change_in_the_crystal's_ionisation_energy_from_the_bare_film_as_the_faces'_mean": {"r²SCAN+rVV10": 0.19, "one-shot HSE06": 0.19, "methods_agree_on_the_sign": "yes"}}, "r²SCAN+rVV10_structure": {"about": "Coordinations are Hoppe's effective ones, with their weighted bond lengths. An anion's charge is Bader's, with its hydrogens'. A face's anions are those down to 1.2 Å under its outer layer of cations.", "space_group_within_0.05_A": "P2_1", "its_cut_leaves_two_like_faces": true, "the_crystal": {"coordination": 6.0, "bond_A": 2.061, "bader_charge_e": 2.6, "anions": ["4 O on 3 cations at 2.06 Å, -1.30 e"]}, "layers_of_cations_from_the_top": {"coordination": [5.2, 6.0, 6.0, 6.0, 6.0, 5.2], "bond_A": [2.132, 2.054, 2.06, 2.06, 2.054, 2.132], "bader_charge_e": [2.43, 2.59, 2.6, 2.6, 2.59, 2.43]}, "each_face's_anions_and_any_foreign_ones_inside": {"top": ["1 Cl on 1 cation at 2.28 Å, -0.49 e", "1 Cl on 2 cations at 2.58 Å, -0.58 e", "1 O on 2 cations at 1.95 Å, -1.23 e", "2 O on 3 cations at 2.06 Å, -1.27 e"], "bottom": ["1 Cl on 1 cation at 2.28 Å, -0.49 e", "1 Cl on 2 cations at 2.58 Å, -0.58 e", "1 O on 2 cations at 1.95 Å, -1.23 e", "2 O on 3 cations at 2.06 Å, -1.27 e"]}, "cell_A": [[4.748, 0.0, 0.0], [0.0, 5.726, 0.0], [0.0, 0.0, 33.2]], "fractional_positions": {"Cl": "0.1935 0.6173 0.7888; 0.7993 0.0839 0.7319; 0.2994 0.4144 0.2681; 0.6935 0.8811 0.2112", "Sn": "0.0373 0.6715 0.7246; 0.9912 0.1340 0.6614; 0.4968 0.6231 0.6586; 0.9907 0.8140 0.5804; 0.4896 0.3089 0.5796; 0.9895 0.5002 0.5004; 0.4895 0.9982 0.4996; 0.9897 0.1894 0.4204; 0.4908 0.6844 0.4196; 0.9969 0.8753 0.3414; 0.4913 0.3643 0.3387; 0.5373 0.8268 0.2754", "O": "0.6552 0.5808 0.7134; 0.2509 0.8801 0.6850; 0.1803 0.4198 0.6839; 0.7865 0.8448 0.6352; 0.6845 0.3288 0.6350; 0.1891 0.0996 0.6058; 0.2958 0.5992 0.6036; 0.7954 0.5230 0.5558; 0.6867 0.0223 0.5550; 0.1843 0.7898 0.5246; 0.2932 0.2864 0.5245; 0.7932 0.2120 0.4755; 0.6843 0.7086 0.4754; 0.1868 0.4761 0.4450; 0.2955 0.9754 0.4442; 0.7959 0.8991 0.3964; 0.6891 0.3988 0.3942; 0.1846 0.1696 0.3650; 0.2865 0.6536 0.3648; 0.6803 0.0785 0.3161; 0.7510 0.6183 0.3150; 0.1553 0.9176 0.2866"}}, "notes_on_the_results": {"doubts": ["It lies on another cut of the crystal than the one that breaks the fewest bonds, on which it ended higher or left its phase. Like films may lie on either cut, and a difference between them can be mainly due to that.", "The bare film that its change counts from lies on another cut of the crystal, so that change includes rearranging the film from one cut to the other."]}, "run_times": ["a crystal's r²SCAN+rVV10 relaxation in VASP, with steps from PET-MAD (6 atoms): 398 s on 16 vCPUs (AMD EPYC).", "a search of the faces with the learned potential PET-MAD, 6 runs (36 to 38 atoms): 61 to 397 s each on 16 vCPUs (AMD EPYC, Intel Xeon).", "a film's r²SCAN+rVV10 relaxation in VASP, with steps from PET-MAD, 5 runs (36 to 38 atoms): 963 to 2,292 s each on 16 vCPUs (AMD EPYC, Intel Xeon).", "relaxations with the learned potential PET-MAD, 3 runs (36 to 38 atoms): 28 to 35 s each on 8 vCPUs (AMD EPYC, Intel Xeon).", "a film's single points in VASP, in r²SCAN+rVV10, r²SCAN, PBEsol and the LDA, with Bader's charges by critic2, 2 runs (36 to 38 atoms): 1,156 to 1,234 s each on 16 vCPUs (AMD EPYC, Intel Xeon).", "a film's one-shot HSE06 single point in VASP, after one in r²SCAN+rVV10, 2 runs (36 to 38 atoms): 1,550 to 2,130 s each on 16 vCPUs (AMD EPYC, Intel Xeon).", "a crystal's single points in VASP, in r²SCAN+rVV10, r²SCAN, PBEsol and the LDA, with Bader's charges by critic2 (6 atoms): 233 s on 8 vCPUs (AMD EPYC).", "a crystal's one-shot HSE06 single point in VASP, after one in r²SCAN+rVV10, 2 runs (6 atoms): 336 to 343 s each on 16 vCPUs (AMD EPYC).", "a crystal's single points in VASP, in r²SCAN+rVV10, r²SCAN, PBEsol and the LDA, with Bader's charges by critic2 (6 atoms): 265 s on 16 vCPUs (Intel Xeon).", "a molecule's r²SCAN+rVV10 relaxation in VASP, and its single points in the other functionals, 2 runs (2 to 3 atoms): 239 to 457 s each on 16 vCPUs (AMD EPYC)."]}